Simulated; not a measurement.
{"material": "amorphous Si₈₉Ca₁₁ oxide", "nominal_atomic_percent": {"Ca": 3.81, "O": 65.4, "Si": 30.8}, "how_its_cells_were_made": "The learned potential PET-MAD-S 1.6 cooled 6 melts of about 101 atoms (starting temperature 4100 to 4500 K) at 91 to 98 K/ps, with its pressure corrected to DFT's, to 45% of their starting temperature, and then to 300 K in a few ps. VASP, in r²SCAN+rVV10 without spin, then relaxed each glass's atoms and volume at 0 K. Springs kept the hot anions from pairing. So fast a quench leaves more disorder than a real glass has, and the composition may really crystallise or unmix.", "cell": "Number 3 of 6. One cell's values scatter about the glass's.", "atoms_in_the_cell": {"Ca": 4, "O": 66, "Si": 31}, "structure": {"method": "A learned potential's quench, last relaxed in r²SCAN+rVV10 by our DFT code.", "cubic_cell_side_angstrom": 11.32, "positions_angstrom": {"Ca": [[6.71, 3.26, 1.36], [5.55, 6.2, 2.92], [2.28, 9.67, 10.75], [11.27, 3.95, 8.06]], "O": [[10.37, 4.46, 3.4], [8.81, 11.2, 4.53], [7.13, 7.23, 0.93], [2.94, 7.11, 10.67], [7.99, 6.3, 9.96], [5.9, 1.26, 7.05], [0.56, 4.73, 5.51], [4.13, 5.35, 8.85], [3.19, 0.13, 9.88], [10.58, 6.79, 4.57], [11.3, 2.24, 2.36], [8.59, 10.84, 9.22], [2.28, 6.65, 6.35], [5.46, 7.12, 10.18], [9.62, 2.83, 7.21], [0.81, 0.5, 0.29], [8.29, 7.3, 3.28], [2.53, 9.19, 6.21], [8.4, 9.65, 1.5], [2.7, 2.51, 11.21], [2.39, 4.17, 7.12], [9.55, 4.24, 9.97], [3.65, 2.64, 8.81], [7.19, 3.33, 5.96], [7.36, 10.4, 6.57], [3.12, 4.86, 4.63], [1.86, 4.41, 9.6], [4.17, 0.33, 2.69], [8.86, 2.33, 3.58], [7.38, 8.81, 10.17], [9.16, 4.93, 5.72], [7.81, 4.61, 8.05], [0.28, 3.74, 0.16], [10.35, 11.24, 2.0], [10.89, 6.09, 7.85], [5.04, 4.0, 2.97], [8.96, 8.73, 5.4], [2.95, 0.2, 5.02], [10.35, 8.93, 3.18], [11.23, 7.03, 10.29], [5.87, 9.79, 2.08], [7.57, 5.11, 2.21], [3.69, 7.86, 8.28], [2.54, 4.94, 0.8], [7.45, 0.66, 2.25], [9.95, 8.59, 8.62], [1.56, 0.28, 2.82], [4.67, 2.91, 5.39], [9.93, 10.63, 6.95], [6.57, 1.3, 4.53], [6.83, 11.11, 11.23], [4.05, 9.38, 3.96], [4.82, 10.24, 6.39], [1.16, 8.2, 8.28], [9.26, 3.26, 1.19], [2.87, 2.47, 3.56], [3.3, 9.56, 1.28], [10.13, 1.76, 10.5], [1.17, 1.76, 9.29], [9.78, 6.58, 1.19], [1.15, 7.09, 1.25], [3.83, 6.88, 1.93], [10.8, 8.99, 0.62], [5.99, 10.6, 8.77], [7.0, 3.89, 10.61], [11.16, 10.82, 9.36]], "Si": [[0.39, 0.76, 1.86], [2.8, 1.63, 9.8], [10.1, 3.27, 11.11], [7.09, 10.6, 1.43], [2.4, 7.98, 7.26], [11.07, 7.39, 8.69], [8.49, 3.85, 6.78], [7.95, 1.01, 3.76], [4.27, 10.01, 2.42], [8.78, 10.26, 5.86], [9.96, 3.09, 2.67], [2.67, 6.57, 0.93], [0.12, 0.88, 10.16], [6.07, 2.23, 5.77], [1.85, 3.89, 11.16], [11.05, 7.36, 0.52], [7.18, 10.36, 9.83], [7.96, 4.69, 9.65], [9.53, 7.92, 4.14], [6.98, 7.34, 10.63], [3.59, 10.07, 5.37], [2.89, 0.86, 3.53], [5.99, 10.97, 7.2], [3.11, 4.14, 8.57], [10.47, 5.21, 4.84], [3.97, 3.56, 4.06], [9.9, 10.19, 8.52], [2.09, 5.14, 5.84], [8.28, 6.47, 1.85], [4.05, 6.85, 9.5], [9.97, 9.7, 1.82]]}}, "density": {"method": "The volume that VASP's r²SCAN+rVV10 gave after the learned potential's quench.", "known_error": "It was 4% from the measured density (root mean square) in 45 oxide glasses and dense films.", "g_per_cm3": 2.39}, "thermal_conductivity": {"method": "Calculated by the harmonic theory of Allen and Feldman, in r²SCAN+rVV10 without spin, by our plane-wave PAW DFT code. That relaxed the cell's atoms again at its volume, to 0.003 eV/Å, and found its force constants by perturbation theory, at 500 eV and Γ. They were interpolated to 4×4×4 wavevectors, with the long-ranged forces of the Born charges. A mode's diffusivity sums its couplings to the others by the heat flux, and we gave that sum's delta function a Gaussian's standard deviation of 1.4 meV, which is four spacings of the lower half of the modes. The modes have Bose–Einstein statistics, and the structure is frozen at every temperature. Anharmonicity, the long free paths of sound waves, any electrons' heat and a film's interfaces are left out.", "known_error": "It usually reads low, and it failed its check on films. For about 55 bulk oxide glasses at room temperature, it gave a median 0.8 of the measured value, and 0.65 to 1.1 for eight in ten. About a quarter of those were measured as diffusivities, which we multiplied by our own heat capacities. For 19 oxide and nitride films the median was 0.8 too, but that range was 0.5 to 1.6, and it predicted the changes between one laboratory's films no better than assuming none. In–Zn and In–Ga–Zn oxides read 0.45 to 0.75, and no oxide of Hf or Zr could be checked. Other temperatures are nearly unchecked, and the cold values can be much lower still, as Si₃N₄'s was at 100 K.", "at_300_k_w_per_m_k": 0.857, "along_x_y_and_z_at_300_k_w_per_m_k": [0.82, 0.81, 0.939], "by_temperature_w_per_m_k": {"100 K": 0.426, "150 K": 0.592, "200 K": 0.708, "250 K": 0.792, "300 K": 0.857, "400 K": 0.946, "500 K": 1.0, "600 K": 1.04}}, "dielectric_response": {"method": "Perturbation theory in r²SCAN+rVV10 by our DFT code, on a shifted 2×2×2 mesh, with the ions' part from the harmonic modes at Γ. One soft mode can dominate that part in a cell.", "known_error": "These weren't themselves checked against measurements. In 356 oxide cells both constants were a median 2% above those of a method in VASP, whose static constant erred by about 25% against measured oxides. That one was 1.6 to 1.8 times too high for five of nine films with much La or Zr, and only 0.4 to 0.6 of the four highest measured constants, those of Nb₂O₅, SrTa₂O₆, LaLuO₃ and a bismuth borate.", "electronic_dielectric_constant": 2.28, "static_dielectric_constant": 4.87, "mean_born_charges_e": {"Ca": 2.32, "O": -1.65, "Si": 3.2}}, "run_times": ["r²SCAN+rVV10 relaxation, perturbation theory with a field and Allen–Feldman sums in our DFT code (101 atoms): 562 s on 16 vCPUs (AMD EPYC)."]}